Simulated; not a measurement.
{"formula": "Sr3ZrTi2O9", "space_group": "C2/m", "property": "Bader charges", "method": {"name": "r²SCAN, with Bader's analysis of the density", "program": "our DFT code", "known_error": "In our tests on over 100 crystals, our DFT code's and VASP's mean charges of an element differed by 0.01 e in the median, and by about 0.3 e at most, in perchlorates, where our DFT code's match a calculation with all the electrons."}, "notes": ["Sites are numbered by element in the order of the structure's list, and are given only where an element's atoms differ by 0.05 e or more.", "A Bader charge is not an oxidation state: in a salt it's usually smaller, and in an alloy it also counts how the atoms share the space.", "Our own script averages the atoms' charges, and gives any maximum of the density on a bond between two like atoms of a non-metal or metalloid to those atoms.", "The remaining notes are on the crystal's structure and ground state.", "The gap in r²SCAN is typically 20 to 30% too narrow, by our tests."], "structure": {"cell": {"a": 7.921, "b": 8.026, "c": 12.522, "beta": 108.39}, "sites": [["Sr", "4g", 0, 0.2485, 0], ["Sr", "8j", 0.1702, 0.2495, 0.3396], ["Zr", "4i", 0.3343, 0, 0.1664], ["Ti", "2c", 0, 0, 0.5], ["Ti", "2d", 0, 0.5, 0.5], ["Ti", "4i", 0.1654, 0, 0.8288], ["O", "4h", 0, 0.2496, 0.5], ["O", "4i", 0.0469, 0, 0.6632], ["O", "4i", 0.0637, 0, 0.1427], ["O", "4i", 0.2601, 0, 0.5213], ["O", "4i", 0.2877, 0, 0.9939], ["O", "4i", 0.3843, 0, 0.3403], ["O", "4i", 0.3934, 0, 0.8034], ["O", "8j", 0.1644, 0.2424, 0.8313]], "relaxed_in": "r²SCAN", "starting_structure": "a calculated one from the Materials Project"}, "values": {"mean_charges_e": {"Sr": 1.62, "Zr": 2.62, "Ti": 2.35, "O": -1.35}, "charges_of_unlike_sites_e": {"O1": -1.34, "O2": -1.32, "O3": -1.37, "O4": -1.33, "O5": -1.37, "O6": -1.36, "O7": -1.36, "O8": -1.37}, "mean_basin_volumes_Å3": {"Sr": 15.9, "Zr": 9.6, "Ti": 6.8, "O": 13.1}}, "ground_state": {"method": "r²SCAN", "program": "our DFT code", "energy_above_hull_meV_per_atom": 17, "magnetic_order": "none"}, "run_times": {"this_property": ["Our DFT code, r²SCAN single point with Bader charges (30 atoms, 120 k-points): 21 s on 16 vCPUs (AMD EPYC)."]}}